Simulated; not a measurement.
{"material": "amorphous Sn₃₆In₂₈Zn₁₈Zr₁₈ oxide", "nominal_atomic_percent": {"In": 10.45, "O": 62.69, "Sn": 13.43, "Zn": 6.72, "Zr": 6.72}, "how_its_cells_were_made": "The learned potential PET-MAD-S 1.6 cooled 6 melts of about 99 atoms (starting temperature 3300 to 4000 K) at 73 to 270 K/ps, with its pressure corrected to DFT's, to 45% of their starting temperature, and then to 300 K in a few ps. VASP, in r²SCAN+rVV10 without spin, then relaxed each glass's atoms and volume at 0 K. Springs kept the hot anions from pairing. So fast a quench leaves more disorder than a real glass has, and the composition may really crystallise or unmix.", "cell": "Number 6 of 6. One cell's values scatter about the glass's.", "atoms_in_the_cell": {"In": 10, "O": 64, "Sn": 14, "Zn": 7, "Zr": 7}, "structure": {"method": "A learned potential's quench, last relaxed in r²SCAN+rVV10 by our DFT code.", "cubic_cell_side_angstrom": 10.811, "positions_angstrom": {"In": [[2.03, 2.25, 1.48], [0.65, 1.25, 9.47], [9.93, 4.0, 9.95], [4.03, 0.15, 9.62], [1.13, 8.63, 0.21], [5.39, 0.12, 4.42], [5.51, 2.63, 1.67], [5.72, 7.77, 2.81], [8.99, 1.24, 7.33], [3.38, 3.25, 9.06]], "O": [[10.03, 8.03, 10.07], [8.21, 4.11, 4.88], [3.08, 5.16, 4.55], [2.97, 3.55, 6.87], [6.46, 4.55, 1.19], [2.16, 8.55, 2.29], [4.89, 2.05, 5.35], [5.05, 9.1, 8.94], [4.08, 6.54, 2.09], [9.82, 8.65, 4.33], [8.83, 6.24, 6.04], [1.93, 0.31, 2.29], [4.66, 0.8, 2.52], [7.28, 8.7, 6.13], [10.47, 2.91, 5.58], [1.93, 4.49, 9.86], [8.56, 1.11, 10.38], [4.47, 1.58, 8.19], [1.77, 0.78, 7.61], [7.15, 6.34, 8.22], [0.02, 2.52, 0.46], [10.64, 8.22, 1.88], [7.14, 0.57, 8.08], [4.66, 6.34, 10.03], [5.43, 9.14, 1.2], [10.61, 8.07, 7.12], [6.06, 3.46, 3.54], [6.94, 9.55, 3.47], [0.56, 5.21, 6.38], [10.28, 2.69, 8.32], [5.56, 1.27, 10.67], [7.86, 3.71, 9.86], [3.64, 3.62, 1.08], [2.11, 1.95, 4.94], [9.79, 0.06, 5.87], [1.85, 7.67, 4.94], [3.02, 9.68, 0.02], [4.8, 7.21, 6.38], [7.29, 0.86, 5.15], [7.23, 6.92, 0.36], [5.36, 3.81, 9.28], [10.05, 5.57, 0.46], [10.05, 0.54, 2.99], [10.23, 10.62, 8.38], [2.18, 7.14, 10.07], [2.92, 6.05, 7.78], [0.49, 5.67, 3.95], [8.25, 9.33, 0.92], [1.01, 3.35, 2.97], [7.82, 8.91, 8.99], [6.56, 6.41, 4.08], [9.95, 5.46, 8.45], [1.62, 5.77, 1.7], [7.33, 1.44, 2.04], [1.24, 10.21, 4.98], [9.06, 3.56, 2.27], [0.14, 10.52, 0.11], [2.54, 1.65, 10.26], [7.77, 2.97, 7.18], [8.92, 6.18, 2.7], [4.28, 9.05, 3.74], [5.88, 4.73, 6.24], [4.23, 10.42, 6.1], [2.47, 8.89, 7.64]], "Sn": [[3.99, 5.28, 6.31], [3.62, 9.96, 1.96], [9.16, 9.97, 10.04], [9.21, 1.69, 1.5], [7.46, 4.79, 3.01], [8.33, 9.9, 4.85], [3.63, 7.66, 8.74], [3.15, 5.56, 0.42], [3.35, 1.42, 6.45], [6.81, 6.65, 6.17], [10.62, 4.86, 2.24], [9.07, 7.37, 1.01], [6.66, 2.92, 5.4], [2.45, 6.7, 3.28]], "Zn": [[0.22, 1.25, 4.68], [6.4, 8.51, 10.38], [3.45, 8.7, 5.64], [9.05, 7.29, 8.42], [1.11, 5.68, 8.41], [6.51, 9.61, 7.66], [6.83, 10.48, 1.67]], "Zr": [[0.81, 9.83, 6.93], [10.6, 7.04, 5.39], [6.56, 5.32, 10.0], [9.44, 4.28, 6.66], [6.69, 2.13, 9.26], [0.54, 9.71, 3.11], [1.43, 3.85, 5.0]]}}, "density": {"method": "The volume that VASP's r²SCAN+rVV10 gave after the learned potential's quench.", "known_error": "It was 4% from the measured density (root mean square) in 45 oxide glasses and dense films.", "g_per_cm3": 6.48}, "thermal_conductivity": {"method": "Calculated by the harmonic theory of Allen and Feldman, in r²SCAN+rVV10 without spin, by our plane-wave PAW DFT code. That relaxed the cell's atoms again at its volume, to 0.003 eV/Å, and found its force constants by perturbation theory, at 500 eV and Γ. They were interpolated to 4×4×4 wavevectors, with the long-ranged forces of the Born charges. A mode's diffusivity sums its couplings to the others by the heat flux, and we gave that sum's delta function a Gaussian's standard deviation of 1 meV, which is four spacings of the lower half of the modes. The modes have Bose–Einstein statistics, and the structure is frozen at every temperature. Anharmonicity, the long free paths of sound waves, any electrons' heat and a film's interfaces are left out.", "known_error": "It usually reads low, and it failed its check on films. For about 55 bulk oxide glasses at room temperature, it gave a median 0.8 of the measured value, and 0.65 to 1.1 for eight in ten. About a quarter of those were measured as diffusivities, which we multiplied by our own heat capacities. For 19 oxide and nitride films the median was 0.8 too, but that range was 0.5 to 1.6, and it predicted the changes between one laboratory's films no better than assuming none. In–Zn and In–Ga–Zn oxides read 0.45 to 0.75, and no oxide of Hf or Zr could be checked. Other temperatures are nearly unchecked, and the cold values can be much lower still, as Si₃N₄'s was at 100 K.", "at_300_k_w_per_m_k": 0.939, "along_x_y_and_z_at_300_k_w_per_m_k": [0.941, 1.02, 0.853], "by_temperature_w_per_m_k": {"100 K": 0.49, "150 K": 0.668, "200 K": 0.793, "250 K": 0.879, "300 K": 0.939, "400 K": 1.01, "500 K": 1.05, "600 K": 1.07}}, "dielectric_response": {"method": "Perturbation theory in r²SCAN+rVV10 by our DFT code, on a shifted 2×2×2 mesh, with the ions' part from the harmonic modes at Γ. One soft mode can dominate that part in a cell.", "known_error": "These weren't themselves checked against measurements. In 356 oxide cells both constants were a median 2% above those of a method in VASP, whose static constant erred by about 25% against measured oxides. That one was 1.6 to 1.8 times too high for five of nine films with much La or Zr, and only 0.4 to 0.6 of the four highest measured constants, those of Nb₂O₅, SrTa₂O₆, LaLuO₃ and a bismuth borate.", "electronic_dielectric_constant": 4.46, "static_dielectric_constant": 17.3, "mean_born_charges_e": {"In": 3.33, "O": -2.24, "Sn": 4.14, "Zn": 2.3, "Zr": 5.13}}, "notes_on_the_results": {"remarks": ["2 of the 6 melts showed Bragg peaks at first, and ended amorphous only when cooled again, faster."]}, "run_times": ["r²SCAN+rVV10 relaxation, perturbation theory with a field and Allen–Feldman sums in our DFT code (102 atoms): 670 s on 16 vCPUs (AMD EPYC)."]}